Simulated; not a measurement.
{"formula": "BaCa2MgSe4", "space_group": "Cmcm", "property": "effective masses", "method": {"name": "r²SCAN+rVV10 without spin–orbit coupling or phonons, as the bare bands' conductivity masses, averaged over each edge's carriers at 300 K", "program": "The DFT code and BoltzTraP2 26.3.1", "known_error": "In our tests against HSE06 with spin–orbit coupling, r²SCAN's mean masses were 8% off for the electrons of 12 semiconductors and 13% off for the holes of nine, which were mostly too light."}, "notes": ["A carrier's mass is the harmonic mean over directions.", "The distance to the next band is the least at one k-point, among the states within 0.1 eV of the edge.", "Coordinates of k are in the reciprocal axes of the conventional cell.", "The remaining notes are on the crystal's structure and ground state.", "The gap in r²SCAN+rVV10 is typically 20 to 30% too narrow, by our tests."], "structure": {"cell": {"a": 4.264, "b": 14.36, "c": 14.544}, "sites": [["Ba", "4c", 0, 0.1194, 0.25], ["Ca", "8f", 0, 0.3714, 0.0494], ["Mg", "4c", 0, 0.8474, 0.25], ["Se", "4a", 0, 0, 0], ["Se", "4c", 0, 0.4451, 0.25], ["Se", "8f", 0, 0.2627, 0.6169]], "relaxed_in": "r²SCAN+rVV10", "starting_structure": "a calculated one from the Alexandria database"}, "values": {"electron_mass_mₑ": 0.46, "electron_masses_by_direction_mₑ": {"along a": 0.3, "along b": 0.53, "along c": 0.71}, "electron_density_of_states_mass_mₑ": 0.48, "effective_density_of_conduction_states_at_300_K_per_cm3": 8.3e+18, "conduction_bottom_at": "zone-boundary point k = (0, 1, 0)", "distance_to_the_next_conduction_band_eV": 0.28, "hole_mass_mₑ": 0.8, "hole_masses_by_direction_mₑ": {"along c": 0.36, "along a": 1.8, "along b": 2.4}, "hole_density_of_states_mass_mₑ": 1.1, "effective_density_of_valence_states_at_300_K_per_cm3": 2.9e+19, "valence_top_at": "Γ", "distance_to_the_next_valence_band_eV": 0.02}, "ground_state": {"method": "r²SCAN+rVV10", "program": "dft", "energy_above_hull_meV_per_atom": 48, "magnetic_order": "none"}, "run_times": {"this_property": ["r²SCAN+rVV10 single point with band energies, 6 runs (16 atoms, 24 k-points): from 13 s (bands at 40 k-points) to 36 s (bands at 320 k-points) on 16 vCPUs (AMD EPYC), summing to 2.8 min.", "BoltzTraP2, band interpolation and Boltzmann transport (16 atoms, 7 bands, 502 irreducible k-points): 15 s on 4 vCPUs (AMD EPYC).", "Together these used 46 vCPU-minutes."]}}